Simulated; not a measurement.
{"formula": "B6Sb", "space_group": "R-3m", "property": "Mössbauer parameters", "of": {"nucleus": "121Sb"}, "method": {"name": "r²SCAN", "program": "dft", "known_error": "In our tests its isomer shifts missed 16 measured ones by 0.5 mm/s on average, and its quadrupole couplings missed 83 measured ones of various elements, three of them Sb's, by 10% in the median."}, "notes": ["The parameters are for atoms at rest. Velocities are for the γ ray of 37.13 keV. The coupling is eQVzz, for the ground level's tabulated quadrupole moment Q of −543 mb (Stone, IAEA, INDC(NDS)-0833, 2021).", "The isomer shift is against InSb, from the density at the nucleus by a straight line that is fitted to the measured shifts of 16 sites. In our tests that line put InSb itself at +0.47 mm/s, and not at zero. How well it ranks similar crystals hasn't been tested.", "Spin–orbit coupling is left out, which can move the gradients at and beside Sb. In our tests it moved some heavy elements' by next to nothing, and Bi's in Bi₂Se₃ by over half.", "The remaining notes are on the crystal's structure and ground state.", "The gap in r²SCAN is typically 20 to 30% too narrow, by our tests."], "values": {"sites": {"Sb": {"isomer_shift_mm_per_s": 2.06, "quadrupole_coupling_mm_per_s": -9.26, "Vzz_1e21_V_per_m2": 21.1, "asymmetry": 0, "Vzz_axis": "along c"}}}, "structure": {"cell": {"a": 6.444, "c": 12.062}, "sites": [["B", "18h", 0.1015, 0.8985, 0.3806], ["B", "18h", 0.1418, 0.8582, 0.5275], ["Sb", "6c", 0, 0, 0.1104]], "relaxed_in": "r²SCAN", "starting_structure": "a calculated one from the Open Quantum Materials Database"}, "ground_state": {"method": "r²SCAN", "program": "dft", "energy_above_hull_meV_per_atom": 1, "magnetic_order": "none"}, "notes_on_the_results": {"notes": ["By Löwdin's projections, Sb's valence shell holds 1.26 s and 2.91 p electrons, of which the p orbital along the axis of Vzz holds 0.96 electrons, and the two across it 0.97 each on average. These counts move charge from anions to cations, so they compare only between sites with like neighbours, and to about 0.03 electron. In our tests an imbalance of under 0.2 electron followed the gradient poorly. In a few test crystals an s electron was worth about −19 mm/s of shift, and a p electron +1."]}, "run_times": {"this_property": ["r²SCAN single point with electric field gradients (14 atoms, 7×7×7 k-mesh): 6 s on 4 vCPUs (AMD EPYC).", "r²SCAN single point (14 atoms, 7×7×7 k-mesh): 10 s on 4 vCPUs (AMD EPYC).", "Together these used 64 vCPU-seconds."]}}